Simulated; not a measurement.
{"formula": "CaTlH", "space_group": "P4/nmm", "property": "orbital make-up of the electronic states", "method": {"name": "r²SCAN, with Löwdin's projections of the states", "program": "our DFT code", "known_error": "In our tests on 61 crystals, our DFT code and VASP agreed within 0.05 eV on a centre and 1 point on a share nine times in ten, but another choice of orbitals often changes a share by 10 to 60% of itself, and typically moves a centre by 0.1 eV, or by 0.3 for an early metal's d and 0.7 for a metal's p."}, "notes": ["Our DFT code projects the states on free atoms' orbitals, made orthogonal by Löwdin's method, and our own script averages over energy, so counts and shares are approximate.", "A shell's centre is the mean energy of the middle 80% of its filled states, over all its element's atoms, and its marks are the means around their 10% and 90% points. Its count includes its share of the bonds, so a formally empty shell has one too.", "Energies are from the Fermi level, and states are counted down to −12 eV, or −17 for Tl 6s and Tl 6p. A shell may have gaps between its marks, so its centre is a mean and needn't be a level. Weight in a distant band can pull a mark far out, and the centre too.", "Densities of states are of both spins, and are converged to about 5%, except beside narrow peaks and in dips. Those at the Fermi level are averaged over about 0.1 eV, so beside a steep edge they take in its tail.", "The rest of the states lies in shells that aren't named, such as most elements' outer s, or in no orbital, as between the atoms. Most metals' empty p shells aren't projected on, so their neighbours' counts and shares take in part of that weight.", "The empty d shell of Ca is projected on for the shares, and not for the counts.", "The d shell of Ca is wide enough to take in part of the neighbours' states, so its weight at the Fermi level can be too high.", "These states are calculated without spin–orbit coupling, which would split Tl 6p."], "structure": {"origin_choice": 2, "cell": {"a": 3.853, "c": 8.253}, "sites": [["Ca", "2c", 0.25, 0.25, 0.1474], ["Tl", "2c", 0.25, 0.25, 0.6073], ["H", "2a", 0.75, 0.25, 0]], "relaxed_in": "r²SCAN", "starting_structure": "a calculated one from the Open Quantum Materials Database"}, "values": {"filled_shells": {"Tl 6s": {"electrons_per_atom": 1.6, "centre_eV": -6.18, "lower_mark_eV": -8.7, "upper_mark_eV": -3.2}, "Tl 6p": {"electrons_per_atom": 2.1, "centre_eV": -2.22, "lower_mark_eV": -7.3, "upper_mark_eV": -0.4}, "H 1s": {"electrons_per_atom": 1.6, "centre_eV": -4.24, "lower_mark_eV": -5.4, "upper_mark_eV": -3.3}}, "states_at_the_fermi_level_per_eV_per_atom": 0.25, "mean_states_per_eV_per_atom_in_ranges_from_the_fermi_level": {"−1.5 to 0 eV": 0.3, "−0.3 to 0 eV": 0.27, "0 to 0.3 eV": 0.24, "0 to 1.5 eV": 0.29}, "shares_at_the_fermi_level_percent": {"Tl 6p": 59, "Ca 3d": 26, "Tl 6s": 6, "H 1s": 2, "the rest": 6}, "states_at_the_fermi_level_per_eV_per_atom_of_its_element": {"Ca 3d": 0.2, "Tl 6s": 0.047, "Tl 6p": 0.45, "H 1s": 0.017}}, "ground_state": {"method": "r²SCAN", "program": "our DFT code", "energy_above_hull_meV_per_atom": 0, "magnetic_order": "none"}, "notes_on_the_results": {"notes": ["Within 1.5 eV of the Fermi level the density of states, per eV and atom and averaged over about 0.1 eV, is highest (0.70) at the upper end of that range. Within 1.5 eV of the Fermi level it is lowest (0.15) at +0.80 eV."]}, "run_times": {"this_property": ["Our DFT code, r²SCAN single point with density of states, 2 runs (6 atoms, 405 k-points, 2,312-point k-mesh for the density of states): 15 to 27 s each on 4 vCPUs (Intel Xeon).", "Of these, the runs added for the analysis of the shells (methods run: r²SCAN) used 1.8 vCPU-minutes.", "Of these, the runs added for the analysis of the Fermi level (methods run: r²SCAN) used 60 vCPU-seconds.", "A calculation may also rest on runs that weren't added for it."]}}